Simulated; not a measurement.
{"formula": "TiNbMoMn", "space_group": "F-43m", "property": "plasma frequency and Fermi velocity", "method": {"name": "r²SCAN", "program": "The DFT code and BoltzTraP2 26.3.1", "known_error": "In our tests on 28 metals, its plasma frequencies missed the measured ones by 13% in the median and were mostly too high, most of all in the magnets Fe and FeSn, at 1.7 and 2.6 times the measured."}, "notes": ["BoltzTraP2 interpolated the bands from 168 irreducible k-points. The sums over the Fermi surface are at 300 K, without spin–orbit coupling, averaged over magnetic domains. The plasma frequency is Drude's, unscreened. All electrons are taken to have one mean free path λ, which isn't calculated. Correlations that make electrons heavier are left out.", "These are the figures of the magnetic order that is given, and can change much with that order.", "The remaining notes are on the crystal's structure and ground state.", "r²SCAN can give a metal moments that are too large, or that the real one lacks, and can choose the wrong order."], "caution": "The crystal's structure or ground state is in some doubt; see the notes after the results.", "structure": {"cell": {"a": 6.304}, "sites": [["Ti", "4a", 0, 0, 0], ["Nb", "4b", 0.5, 0.5, 0.5], ["Mo", "4c", 0.25, 0.25, 0.25], ["Mn", "4d", 0.75, 0.75, 0.75]], "relaxed_in": "r²SCAN", "starting_structure": "a calculated one from the Alexandria database"}, "values": {"plasma_frequency_eV": 4.23, "rms_fermi_velocity_1e5_m_per_s": 3.17, "resistivity_times_mean_free_path_1e-16_ohm_m2": 9.76}, "ground_state": {"method": "r²SCAN", "program": "dft", "energy_above_hull_meV_per_atom": 72, "magnetic_order": "antiferromagnetic", "kind_of_order_is_decided_in_this_method": false}, "notes_on_the_results": {"notes": ["On their own k-mesh, these sums have 1.07 states per eV and atom at the Fermi level.", "The remaining notes are on the crystal's structure and ground state.", "The magnetic order is undecided, since the lowest states are too close to rank with confidence.", "In its magnetic order, a distortion strains the crystal by up to 1.0%, which is averaged out in the structure that is given."]}, "run_times": {"this_property": ["r²SCAN single point with band energies, 3 runs (8 atoms, 1,728 k-points, spin-polarised): from 29 s (bands at 72 k-points) to 40 s (bands at 320 k-points) on 16 vCPUs (AMD EPYC), summing to 1.7 min.", "BoltzTraP2, band interpolation and Boltzmann transport, 2 runs (8 atoms, 16 bands): 6 s (72 irreducible k-points) and 7 s (168 irreducible k-points) on 4 vCPUs (AMD EPYC).", "Together these used 28 vCPU-minutes."]}}